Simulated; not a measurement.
{"formula": "KLa(CO3)2", "space_group": "C2/c", "property": "spin–orbit splittings at the band edges", "method": {"name": "r²SCAN with spin–orbit coupling", "program": "dft", "known_error": "In our tests on 11 semiconductors with no atom heavier than tellurium, r²SCAN's split-off energies were typically 5% under the measured ones (in Carrier and Wei, arXiv:cond-mat/0403409), while its gaps are usually too narrow, and its spin splittings have had only one test against measurement (Sakano et al., arXiv:1205.3005)."}, "notes": ["The bands, and so the gap, were made self-consistent with spin–orbit coupling, with no atom moved.", "The crystal has an inversion, which with time reversal keeps every level twofold, so no band's spins are split.", "Coordinates of k are in the reciprocal axes of the conventional cell.", "The remaining notes are on the crystal's structure and ground state.", "The gap in r²SCAN is typically 20 to 30% too narrow, by our tests."], "structure": {"cell": {"a": 8.75, "b": 9.943, "c": 7.127, "beta": 111.96}, "sites": [["K", "4e", 0, 0.1315, 0.25], ["La", "4e", 0, 0.6058, 0.25], ["C", "8f", 0.2381, 0.3847, 0.2739], ["O", "8f", 0.0963, 0.3862, 0.1226], ["O", "8f", 0.1697, 0.2185, 0.6933], ["O", "8f", 0.2228, 0.0121, 0.6105]], "relaxed_in": "r²SCAN", "starting_structure": "a calculated one from the Alexandria database"}, "values": {"r²SCAN_gap_without_the_coupling_eV": 4.93, "r²SCAN_gap_with_the_coupling_eV": 4.93, "valence_top_at": "zone-boundary point k = (0, 1, 0)", "conduction_bottom_at": "zone-boundary point k = (0, 1, 0)", "valence_spin_splitting_meV": 0, "valence_spin_splitting_coefficient_α_eV_Å": 0, "conduction_spin_splitting_meV": 0, "conduction_spin_splitting_coefficient_α_eV_Å": 0}, "ground_state": {"method": "r²SCAN", "program": "dft", "energy_above_hull_meV_per_atom": 0, "magnetic_order": "none"}, "notes_on_the_results": {"notes": ["Without the coupling, neither edge is a threefold level that lies clear of the other bands, so no split-off energy is given."]}, "run_times": {"this_property": ["r²SCAN+SOC single point with band energies (20 atoms, 36 k-points, with a search for the band edges over many further k-points): 13 s on 16 vCPUs (AMD EPYC)."]}}